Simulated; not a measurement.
{"material": "Pm-3m ZrIr₃(110) on P4/mbm Ta₃B₂(110)", "family": "joints between two conductors", "design": {"substrate": "Ta3B2", "film": "ZrIr3", "fit": 1}, "method": "One abrupt interface between two stoichiometric slabs in vacuum, at 0 K, with the film strained to the substrate. Indices are on the axes of each space group's standard setting. Each crystal was relaxed beforehand in r²SCAN+rVV10 in VASP. The learned potential PET-MAD ranked its faces and endings, and with D3 chose the arrangement, and but for magnetic metals and some other magnets set the film's thinning and inner displacements and each slab's far face, which DFT holds as they are. r²SCAN+rVV10 in our DFT code (PAW, 480 eV, dipole correction) relaxed up to 6 Å on each side of the interface, and the same atoms of each slab alone, for up to three pairs of endings. The values are those of the pair with the highest work of separation less the cost of its two cuts, which is the potential's less what the bare slabs gain in DFT.", "check_against_measurements": {"summary": "The works were compared with published values for 30 pairs. The 6 pairs of solid elements, whose values rest on estimated surface energies, were 0.27 J/m² off (root mean square), but the 24 of a metal on a carbide, nitride or boride, mostly measured as liquid drops and then raised by 28% (the median by which the solid metals' calculated surface energies exceed their liquids' measured surface tensions), were 1.3 J/m² too high on average, and their differences hardly beat predicting none (1.15 against 1.26 J/m²). The work functions of 41 faces, nearly all of elements, were 0.31 eV off, and 0.11 eV too low on average. Works between other compounds, and the distance, are unchecked. About a fifth of the library was added after this comparison: most of its magnets, ordered alloys and semimetals, every crystal of over 24 atoms, and those with Pr, Nd or a noble gas.", "properties": {"work of separation": {"bar": "missed, with an error in a change of 1.18 J/m², against a bar of 0.45 and 1.44 for predicting no change", "least_change_taken_as_resolved": "1.45 J/m²"}, "contact potential": {"bar": "missed, with an error in a change of 0.41 eV, against a bar of 0.30 and 0.82 for predicting no change", "least_change_taken_as_resolved": "0.45 eV"}}}, "warnings": ["Nothing tests how far the two crystals would react in time, or whether this interface could be grown. Other faces, endings or oxygen contents can give very different values."], "caution": "Some of these results are doubtful; see the notes after them.", "substrate": {"formula": "Ta3B2", "space_group": "P4/mbm", "lattice_lengths_A": [6.169, 6.169, 3.28], "face": "(110)", "cells_in_the_ending": 1, "outer_planes_before_relaxing": "Ta, Ta₂ at 0.6 Å, Ta at 1.3 Å, B at 1.9 Å", "on_the_relaxed_bare_face": "each element's outermost atom lies at a depth of 0.0 Å for Ta and 1.7 Å for B", "bare_work_function_eV": 4.94}, "film": {"formula": "ZrIr3", "space_group": "Pm-3m", "lattice_lengths_A": [3.943, 3.943, 3.943], "face": "(110)", "cells_in_the_ending": 1, "outer_planes_before_relaxing": "Ir₂, ZrIr at 1.4 Å, Ir₂ at 2.8 Å", "on_the_relaxed_bare_face": "each element's outermost atom lies at a depth of 0.0 Å for Ir and 1.3 Å for Zr", "note": "The lattice lengths are the unstrained crystal's, and the bare levels the strained film's.", "bare_work_function_eV": 4.8}, "fit": "4 cells of ZrIr₃(110) on 3 of Ta₃B₂(110), with [1-1-2] along [1-11], in 85.9 Å² and 170 atoms; the film is strained by +1.9% and −4.2% in the plane and +0.9% along its normal", "values": {"work_of_separation_J_per_m2": 5.72, "shortest_distance_across_A": 2.46, "contact_potential_eV": -0.15}, "standard_errors": {}, "definitions": {"work_of_separation_J_per_m2": "The energy to part the interface into two relaxed slabs, with the film still strained.", "shortest_distance_across_A": "The shortest distance between an atom of the substrate and one of the film.", "contact_potential_eV": "The film's work function less the substrate's, on the bare faces that join."}, "search": ["the learned potential PET-MAD, with D3's dispersion, relaxed 48 placings of 6 pairs of endings, and has a work of separation of 5.98 J/m² for this one", "Ta₃B₂ ends, before relaxing and in one cell of its face, in Ta, Ta₂ at 0.6 Å, Ta at 1.3 Å, B at 1.9 Å", "ZrIr₃ ends, before relaxing and in one cell of its face, in Ir₂, ZrIr at 1.4 Å, Ir₂ at 2.8 Å"], "other_endings": ["in the same DFT with Ta₃B₂ ending in B, Ta₂B₂ at 0.9 Å, B at 1.9 Å, Ta at 2.5 Å, which ranks 0.34 J/m² behind: contact potential −0.17 eV and work of separation 5.37 J/m², with a bare work function of 4.97 eV for Ta₃B₂ and Ir–B nearest across (its joined cell's furthest atom, of Ir, moved 1.46 Å; less sure, for a rearranged joined cell)", "in the same DFT with Ta₃B₂ ending in Ta, Ta at 0.6 Å, B at 1.2 Å, Ta₂B₂ at 2.2 Å (the cut goes through a plane of Ta₂, and leaves it partly filled, with Ta), which ranks 0.40 J/m² behind: contact potential +0.94 eV and work of separation 5.47 J/m², with a bare work function of 3.86 eV for Ta₃B₂ and Ir–B nearest across (its joined cell's furthest atom, of Ir, moved 1.77 Å; less sure, for a rearranged joined cell and the start of a reaction or of mixing)"], "bonding": "shortest distance across 2.46 Å (Ir–Ta, the film's atom first); contacts within 1.17 times their covalent radii and 0.7 Å of both atoms' shortest: Ir–Ta 29.1 per nm² at 2.46–3.20 Å", "structure": {"cell_A": [[3.28, 8.724, 0.0], [-9.841, 0.0, 0.0], [0.0, 0.0, 40.32]], "symbols": "B Ta Ta B B B Ta Ta Ta Ta B Ta Ta B B B Ta Ta Ta Ta B Ta Ta B B B Ta Ta Ta Ta B Ta Ta B B B Ta Ta Ta Ta B Ta Ta B B B Ta Ta Ta Ta B Ta Ta B B B Ta Ta Ta Ta B Ta Ta B B B Ta Ta Ta Ta B Ta Ta B B B Ta Ta Ta Ta B Ta Ta B B B Ta Ta Ta Ta Zr Ir Ir Ir Zr Ir Ir Ir Zr Ir Ir Ir Zr Ir Ir Ir Zr Ir Ir Ir Zr Ir Ir Ir Zr Ir Ir Ir Zr Ir Ir Ir Zr Ir Ir Ir Zr Ir Ir Ir Zr Ir Ir Ir Zr Ir Ir Ir Zr Ir Ir Ir Zr Ir Ir Ir Zr Ir Ir Ir Zr Ir Ir Ir Zr Ir Ir Ir Zr Ir Ir Ir Zr Ir Ir Ir Zr Ir Ir Ir", "substrate_atoms": 90, "positions_from_the_learned_potential_A": [[-6.56, 2.18, 6.99], [-4.92, 3.7, 7.62], [-4.92, 0.66, 7.62], [-6.56, 5.61, 7.81], [-6.56, 7.48, 7.82], [-6.56, 2.18, 8.71], [-4.92, 6.54, 9.15], [-6.56, 0.01, 9.84], [-6.56, 4.35, 9.84], [-4.92, 2.18, 10.49], [-6.56, 6.54, 11.08], [-4.92, 8.09, 12.03], [-4.92, 5.0, 12.03], [-6.56, 1.23, 12.03], [-6.56, 3.13, 12.03], [-6.56, 6.54, 12.97], [-4.92, 2.18, 13.57], [-6.55, 4.36, 14.21], [-3.28, 8.72, 14.21], [-4.92, 6.54, 14.83], [-6.56, 2.18, 15.45], [-4.93, 3.73, 16.41], [-4.91, 0.63, 16.39], [-6.54, 5.57, 16.39], [-6.53, 7.51, 16.36], [-6.58, 2.19, 17.31], [-4.96, 6.51, 17.89], [-3.27, 8.57, 18.57], [-6.64, 4.44, 18.77], [-5.03, 2.17, 19.09], [-3.28, 2.18, 6.99], [-1.64, 3.7, 7.62], [-1.64, 0.66, 7.62], [-3.28, 5.61, 7.81], [-3.28, 7.48, 7.82], [-3.28, 2.18, 8.71], [-1.64, 6.54, 9.15], [-3.28, 0.01, 9.84], [-3.28, 4.35, 9.84], [-1.64, 2.18, 10.49], [-3.28, 6.54, 11.08], [-1.64, 8.09, 12.03], [-1.64, 5.0, 12.03], [-3.28, 1.23, 12.03], [-3.28, 3.13, 12.03], [-3.28, 6.54, 12.97], [-1.64, 2.18, 13.57], [-3.29, 4.36, 14.21], [-3.28, 0.0, 14.21], [-1.65, 6.54, 14.83], [-3.29, 2.18, 15.45], [-1.66, 3.73, 16.37], [-1.65, 0.64, 16.39], [-3.29, 5.58, 16.4], [-3.29, 7.46, 16.38], [-3.29, 2.18, 17.34], [-1.61, 6.53, 17.87], [-3.31, 0.01, 18.73], [-3.28, 4.42, 18.66], [-1.59, 2.25, 19.06], [0.0, 2.18, 6.99], [-8.2, 3.7, 7.62], [-8.2, 0.66, 7.62], [-0.0, 5.61, 7.81], [-0.0, 7.48, 7.82], [-0.0, 2.18, 8.71], [1.64, 6.54, 9.15], [0.0, 0.01, 9.84], [0.0, 4.35, 9.84], [-8.2, 2.18, 10.49], [-0.0, 6.54, 11.08], [1.64, 8.09, 12.03], [1.64, 5.0, 12.03], [-0.0, 1.23, 12.03], [0.0, 3.13, 12.03], [-0.0, 6.54, 12.97], [-8.2, 2.18, 13.57], [0.0, 4.36, 14.2], [-9.83, 0.0, 14.2], [1.65, 6.55, 14.8], [0.01, 2.18, 15.43], [-8.19, 3.74, 16.38], [-8.2, 0.63, 16.38], [0.0, 5.6, 16.34], [-0.01, 7.52, 16.37], [0.02, 2.19, 17.31], [1.65, 6.59, 17.73], [3.26, 8.71, 18.64], [-0.04, 4.38, 18.53], [-8.17, 2.15, 19.14], [-2.59, 5.03, 33.33], [-0.95, 2.85, 33.23], [-5.04, 5.03, 32.03], [-3.42, 2.84, 32.02], [-0.95, 2.85, 30.54], [-2.59, 5.03, 30.62], [-3.41, 2.86, 29.17], [-5.05, 5.02, 29.16], [-2.59, 5.03, 27.77], [-0.95, 2.85, 27.77], [-5.05, 5.03, 26.36], [-3.41, 2.85, 26.36], [-0.97, 2.84, 25.0], [-2.58, 5.03, 24.93], [-3.43, 2.86, 23.6], [-4.98, 5.04, 23.51], [-2.43, 5.08, 22.04], [-1.05, 2.73, 22.22], [-4.89, 5.0, 20.63], [-3.32, 2.78, 20.91], [0.69, 7.21, 33.33], [-7.51, 5.03, 33.23], [-1.76, 7.22, 32.03], [-0.14, 5.03, 32.02], [-7.51, 5.03, 30.54], [0.69, 7.21, 30.62], [-0.13, 5.04, 29.17], [-1.77, 7.2, 29.16], [0.69, 7.21, 27.77], [-7.51, 5.03, 27.77], [-1.77, 7.21, 26.36], [-0.13, 5.03, 26.36], [-7.47, 5.04, 24.93], [0.69, 7.19, 25.03], [-0.14, 4.97, 23.59], [-1.82, 7.21, 23.56], [0.6, 7.2, 22.41], [-7.4, 5.13, 22.07], [-1.82, 7.33, 20.49], [0.78, 6.3, 20.03], [-5.87, 2.85, 33.33], [-4.23, 0.67, 33.23], [-8.32, 2.85, 32.03], [-6.7, 0.66, 32.02], [-4.23, 0.67, 30.54], [-5.87, 2.85, 30.62], [-6.69, 0.68, 29.17], [-8.33, 2.84, 29.16], [-5.87, 2.85, 27.77], [-4.23, 0.67, 27.77], [-8.33, 2.85, 26.36], [-6.69, 0.67, 26.36], [-4.24, 0.67, 24.94], [-5.88, 2.86, 24.95], [-6.7, 0.66, 23.58], [-8.33, 2.88, 23.54], [-5.91, 2.91, 22.18], [-4.26, 0.65, 22.09], [0.74, 3.74, 20.87], [-6.67, 0.77, 20.85], [-9.15, 0.67, 33.33], [-4.23, 7.21, 33.23], [-1.76, 0.67, 32.03], [-6.7, 7.21, 32.02], [-4.23, 7.21, 30.54], [-9.15, 0.67, 30.62], [-6.69, 7.22, 29.17], [-1.77, 0.66, 29.16], [-9.15, 0.67, 27.77], [-4.23, 7.21, 27.77], [-1.77, 0.67, 26.36], [-6.69, 7.21, 26.36], [-4.25, 7.21, 24.94], [-9.14, 0.69, 24.93], [-6.66, 7.24, 23.54], [-1.75, 0.65, 23.62], [-9.11, 0.69, 22.08], [-4.2, 7.2, 22.02], [-1.74, 0.43, 20.84], [-6.42, 7.08, 20.55]], "relaxed_positions_A": [[-6.56, 2.18, 6.99], [-4.92, 3.7, 7.62], [-4.92, 0.66, 7.62], [-6.56, 5.61, 7.81], [-6.56, 7.48, 7.82], [-6.56, 2.18, 8.71], [-4.92, 6.54, 9.15], [-6.56, 0.01, 9.84], [-6.56, 4.35, 9.84], [-4.92, 2.18, 10.49], [-6.56, 6.54, 11.08], [-4.92, 8.09, 12.03], [-4.92, 5.0, 12.03], [-6.56, 1.23, 12.03], [-6.56, 3.13, 12.03], [-6.56, 6.54, 12.97], [-4.92, 2.18, 13.57], [-6.55, 4.36, 14.22], [-3.28, 8.72, 14.22], [-4.91, 6.54, 14.85], [-6.55, 2.18, 15.45], [-4.92, 3.73, 16.42], [-4.91, 0.63, 16.4], [-6.54, 5.57, 16.41], [-6.53, 7.52, 16.4], [-6.57, 2.2, 17.33], [-4.96, 6.52, 17.88], [-3.25, 8.56, 18.59], [-6.61, 4.43, 18.77], [-5.01, 2.16, 19.1], [-3.28, 2.18, 6.99], [-1.64, 3.7, 7.62], [-1.64, 0.66, 7.62], [-3.28, 5.61, 7.81], [-3.28, 7.48, 7.82], [-3.28, 2.18, 8.71], [-1.64, 6.54, 9.15], [-3.28, 0.01, 9.84], [-3.28, 4.35, 9.84], [-1.64, 2.18, 10.49], [-3.28, 6.54, 11.08], [-1.64, 8.09, 12.03], [-1.64, 5.0, 12.03], [-3.28, 1.23, 12.03], [-3.28, 3.13, 12.03], [-3.28, 6.54, 12.97], [-1.64, 2.18, 13.57], [-3.28, 4.36, 14.22], [-3.28, 0.0, 14.22], [-1.64, 6.54, 14.84], [-3.29, 2.18, 15.46], [-1.65, 3.72, 16.38], [-1.65, 0.64, 16.41], [-3.27, 5.58, 16.42], [-3.28, 7.47, 16.4], [-3.28, 2.17, 17.38], [-1.58, 6.51, 17.88], [-3.29, -0.01, 18.74], [-3.29, 4.43, 18.7], [-1.57, 2.25, 19.1], [0.0, 2.18, 6.99], [-8.2, 3.7, 7.62], [-8.2, 0.66, 7.62], [-0.0, 5.61, 7.81], [-0.0, 7.48, 7.82], [-0.0, 2.18, 8.71], [1.64, 6.54, 9.15], [0.0, 0.01, 9.84], [0.0, 4.35, 9.84], [-8.2, 2.18, 10.49], [-0.0, 6.54, 11.08], [1.64, 8.09, 12.03], [1.64, 5.0, 12.03], [0.0, 1.23, 12.03], [0.0, 3.13, 12.03], [0.0, 6.54, 12.97], [-8.2, 2.18, 13.57], [0.0, 4.36, 14.21], [-9.83, 0.0, 14.21], [1.65, 6.55, 14.81], [0.01, 2.18, 15.44], [-8.18, 3.74, 16.38], [-8.19, 0.63, 16.39], [0.01, 5.59, 16.36], [0.0, 7.52, 16.39], [0.02, 2.18, 17.31], [1.66, 6.58, 17.76], [3.28, 8.71, 18.66], [-0.01, 4.36, 18.54], [-8.15, 2.16, 19.16], [-2.64, 5.06, 33.36], [-1.0, 2.88, 33.26], [-5.09, 5.07, 32.06], [-3.47, 2.88, 32.06], [-1.0, 2.88, 30.57], [-2.64, 5.06, 30.65], [-3.46, 2.89, 29.2], [-5.1, 5.05, 29.2], [-2.64, 5.07, 27.8], [-1.0, 2.89, 27.8], [-5.1, 5.07, 26.39], [-3.46, 2.88, 26.4], [-1.02, 2.88, 25.03], [-2.63, 5.06, 24.96], [-3.48, 2.88, 23.62], [-5.05, 5.07, 23.54], [-2.51, 5.11, 22.12], [-1.1, 2.76, 22.2], [-4.89, 5.06, 20.63], [-3.33, 2.84, 20.92], [0.64, 7.24, 33.36], [-7.56, 5.06, 33.26], [-1.81, 7.25, 32.06], [-0.19, 5.06, 32.06], [-7.56, 5.06, 30.57], [0.64, 7.25, 30.65], [-0.18, 5.08, 29.2], [-1.82, 7.23, 29.2], [0.64, 7.25, 27.8], [-7.56, 5.07, 27.8], [-1.82, 7.25, 26.39], [-0.18, 5.06, 26.4], [-7.52, 5.08, 24.97], [0.64, 7.23, 25.04], [-0.18, 5.0, 23.62], [-1.87, 7.25, 23.58], [0.52, 7.24, 22.43], [-7.49, 5.15, 22.15], [-1.85, 7.31, 20.48], [0.72, 6.24, 20.08], [-5.92, 2.88, 33.36], [-4.28, 0.7, 33.26], [-8.37, 2.89, 32.06], [-6.75, 0.7, 32.06], [-4.28, 0.7, 30.57], [-5.92, 2.88, 30.65], [-6.74, 0.71, 29.2], [-8.38, 2.87, 29.2], [-5.92, 2.88, 27.8], [-4.28, 0.7, 27.8], [-8.38, 2.88, 26.39], [-6.74, 0.7, 26.4], [-4.29, 0.7, 24.97], [-5.93, 2.88, 24.96], [-6.76, 0.69, 23.59], [-8.38, 2.92, 23.59], [-5.96, 2.95, 22.16], [-4.33, 0.68, 22.06], [0.74, 3.71, 20.9], [-6.73, 0.75, 20.86], [-9.2, 0.7, 33.36], [-4.28, 7.24, 33.26], [-1.81, 0.7, 32.06], [-6.75, 7.24, 32.06], [-4.28, 7.25, 30.57], [-9.2, 0.7, 30.65], [-6.74, 7.26, 29.2], [-1.82, 0.69, 29.2], [-9.2, 0.7, 27.8], [-4.28, 7.25, 27.8], [-1.82, 0.7, 26.39], [-6.74, 7.25, 26.4], [-4.3, 7.24, 24.96], [-9.19, 0.72, 24.95], [-6.72, 7.27, 23.56], [-1.8, 0.69, 23.64], [-9.17, 0.72, 22.11], [-4.3, 7.24, 22.06], [-1.79, 0.44, 20.86], [-6.52, 7.06, 20.53]], "largest_force_eV_per_A": 0.036}, "notes_on_the_results": {"warnings": ["The joined cell has rearranged, moving an atom of Ir in ZrIr₃ by 1.6 Å, and another search could end elsewhere."]}, "run_times": ["structure search with the learned potential PET-MAD and D3 (170 atoms): 431 s on 16 vCPUs (AMD EPYC).", "r²SCAN+rVV10 relaxation of a slab in our DFT code, 7 runs (80 to 170 atoms): 81 to 667 s each on 16 vCPUs (Intel Xeon).", "r²SCAN+rVV10 single point of a slab in our DFT code, 3 runs (170 atoms): 330 to 383 s each on 60 vCPUs (Intel Xeon).", "r²SCAN+rVV10 single point of a slab in our DFT code, 4 runs (80 to 90 atoms): 66 to 176 s each on 16 vCPUs (Intel Xeon)."]}